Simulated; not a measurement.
{"formula": "KCoUN3", "space_group": "P2_1/m", "property": "effective masses", "method": {"name": "r²SCAN without spin–orbit coupling or phonons, as the bare bands' conductivity masses, averaged over each edge's carriers at 300 K", "program": "The DFT code and BoltzTraP2 26.3.1"}, "notes": ["A carrier's mass is the harmonic mean over directions.", "The distance to the next band is the least at one k-point, among the states within 0.1 eV of the edge.", "The masses are averaged over magnetic domains.", "The moments are held in their order, which a real crystal may have lost at 300 K. Another order, even of nearly the same energy, can halve or double a heavy mass.", "Values are capped at 50 mₑ. A heavier mass is only rough, and the interpolation's noise can make it far too light.", "In reality an actinide's 5f bands are much changed by spin–orbit coupling and by correlation, which are left out, so the figures for any edge that is made of them are only a rough guide.", "The remaining notes are on the crystal's structure and ground state.", "In our tests against measurement, r²SCAN bound U₂N₃ too strongly, by 0.12 to 0.15 eV per atom, though it had UN's formation energy right.", "r²SCAN can choose the wrong magnetic order, or give one to a crystal that really has none.", "r²SCAN puts the magnetic metals Cr, Fe and Co too low in energy beside many of their compounds, so this crystal's energy above the hull may be too high."], "caution": "Some of these results are doubtful; see the notes after them.", "values": {"electron_mass_mₑ": 10, "electron_masses_by_direction_mₑ": {"along b": 6.2, "at 3° from [101]": 7.9, "at 5° from [10−1]": "over 50"}, "electron_density_of_states_mass_mₑ": 12, "effective_density_of_conduction_states_at_300_K_per_cm3": 1e+21, "distance_to_the_next_conduction_band_of_its_spin_eV": 0.04, "hole_mass_mₑ": 3.3, "hole_masses_by_direction_mₑ": {"along b": 1.8, "at 6° from [101]": 3.4, "at 9° from [10−1]": 15}, "hole_density_of_states_mass_mₑ": 4.8, "effective_density_of_valence_states_at_300_K_per_cm3": 2.7e+20, "distance_to_the_next_valence_band_of_its_spin_eV": 0.11}, "structure": {"cell": {"a": 7.637, "b": 3.485, "c": 7.941, "beta": 106.06}, "sites": [["K", "2e", 0.2008, 0.25, 0.2315], ["Co", "2e", 0.0732, 0.25, 0.6002], ["U", "2e", 0.6708, 0.25, 0.1541], ["N", "2e", 0.1653, 0.25, 0.857], ["N", "2e", 0.5185, 0.25, 0.8679], ["N", "2e", 0.8404, 0.25, 0.4388]], "relaxed_in": "r²SCAN", "starting_structure": "a calculated one from the Alexandria database"}, "ground_state": {"method": "r²SCAN", "program": "dft", "energy_above_hull_meV_per_atom": 79, "magnetic_order": "antiferromagnetic"}, "notes_on_the_results": {"notes": ["Electrons: 6.22 mₑ along b, 7.90 at 3° from [101] and 120 at 5° from [10−1], with a harmonic mean of 10.1. Their density-of-states mass, with all bands and valleys, is 11.6 mₑ. At the edge's own wavevector, the next band of its spin lies 0.14 eV higher. Among the states within 0.1 eV of the edge, that vertical distance falls to about 0.04 eV.", "The real crystal may be a metal, without these band edges.", "The magnetic cell is twice as large as the crystal's primitive cell. That folds the bands, so the next band can be the same one, brought from another wavevector.", "The remaining notes are on the crystal's structure and ground state.", "In its magnetic order, a distortion shifts atoms by up to 0.01 Å, which is averaged out in the structure that is given.", "Without a U, the gap in r²SCAN of a compound with moments on an open d shell can be several times too narrow."], "on_the_method": {"known_error": "We have no test on magnets or on bands as narrow as its electrons' and holes', whose masses depend strongly on the functional, and whose real carriers often hop as small polarons."}}, "run_times": {"this_property": ["r²SCAN single point with band energies, 6 runs (24 atoms, 96 k-points, spin-polarised): from 36 s (bands at 74 k-points) to 2.7 min (bands at 320 k-points) on 16 vCPUs, summing to 9.5 min.", "BoltzTraP2, band interpolation and Boltzmann transport (24 atoms, 20 bands, 594 irreducible k-points): 10 s on 4 vCPUs (AMD EPYC).", "Together these used 2.5 vCPU-hours."]}}